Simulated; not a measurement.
{"formula": "Fr3PaSe4", "space_group": "Cmmm", "property": "refractive index and optical absorption", "method": {"name": "r²SCAN+rVV10 by independent particles, moved to HSE06's gap, without excitons, local fields, phonons or spin–orbit coupling", "program": "dft", "known_error": "In our tests on 54 crystals with direct gaps over 1.2 eV, it missed the refractive index measured below the gap by 3% on average, while Abbe numbers were about a quarter too high, and absorption near the edge was often only half the measured."}, "notes": ["If p, d or f levels of Pa form a band edge, spin–orbit coupling mixes them, which can brighten a weak or forbidden transition, though not one that parity forbids, and can shrink the spread between polarisations. r²SCAN+rVV10 misplaces the f levels of Pa, so the transitions from or to them are unreliable.", "The onsets share the error of HSE06's gap. In our three tests on gaps that end in an empty f level, HSE06 without spin–orbit coupling lay 0 to 1.1 eV above the measured optical gap.", "Coordinates of k are in the reciprocal axes of the conventional cell.", "The remaining notes are on the crystal's structure and ground state.", "Nearly all the compounds of Fr from which the hull is built are copies of like elements' compounds, so a missing competing phase is likelier than usual.", "Few compounds of Pa have been made, so a missing competing phase is likelier than usual.", "The gap in r²SCAN+rVV10 is typically 20 to 30% too narrow, by our tests.", "With spin–orbit coupling a gap in r²SCAN+rVV10 is usually too narrow, so it needn't be nearer the real one than the gap without."], "caution": "Some of these results are doubtful; see the notes after them.", "structure": {"cell": {"a": 10.163, "b": 14.333, "c": 4.441}, "sites": [["Fr", "2a", 0, 0, 0], ["Fr", "4f", 0.25, 0.25, 0.5], ["Pa", "2b", 0.5, 0, 0], ["Se", "4h", 0.3143, 0, 0.5], ["Se", "4i", 0, 0.3143, 0]], "relaxed_in": "r²SCAN+rVV10", "starting_structure": "a guess, made by putting other elements into another crystal's structure, with its cell estimated from like compounds, by learned potentials and a fit to DFT's volumes"}, "values": {"refractive_index_at_long_wavelengths": 2.19, "electronic_permittivity": 4.82, "refractive_index_at_589_nm": 2.39, "refractive_index_at_589_nm_by_polarisation": {"along a": 2.23, "along b": 2.49, "along c": 2.44}, "birefringence_at_long_wavelengths": 0.178, "birefringence_at_589_nm": 0.257, "abbe_number": null, "onset_of_direct_absorption_at_1_per_μm_eV": 2.46, "onset_above_band_gap_eV": 0.45, "onset_of_direct_absorption_at_10_per_μm_eV": 2.85, "direct_absorption_at_589_nm_per_μm": 0, "efficiency_of_an_ideal_solar_cell_0.5_μm_thick_by_direct_absorption_percent": 10.8}, "ground_state": {"method": "r²SCAN+rVV10", "program": "dft", "energy_above_hull_meV_per_atom": 0, "magnetic_order": "none"}, "notes_on_the_results": {"notes": ["Every transition is moved up by 0.88 eV, which makes the least direct gap 2.22 eV, as in HSE06. The band gap in HSE06 is 2.02 eV, and without phonons nothing is absorbed between the two.", "The transition across r²SCAN+rVV10's least direct gap, at the zone-boundary point k = (0, 0, 0.5), is forbidden or nearly so: its Kane energy 2|p|²/m is under 0.01 eV. No transition at that point up to 3.0 eV higher has a mean Kane energy of 1 eV.", "Some polarisation reaches 1 per μm at 2.43 eV, and at 2.72 eV all of them do, a spread of 0.29 eV. By axis, it is first reached at 2.72 eV along a, 2.60 eV along b and 2.43 eV along c.", "Up to 9 eV, the mean ε₂, smoothed by 0.1 eV, has peaks of 4.0 at 3.6 eV, 5.7 at 5.2 eV and 4.2 at 7.7 eV.", "The mean index rises by 0.2869 from 656 to 486 nm, for an Abbe number of 4.8, which doesn't count, since the crystal absorbs at or near those wavelengths.", "Sunlight (AM1.5G) offers 14.2 mA/cm² above the band gap of 2.02 eV, of which a film 500 nm thick on a mirror, with no reflection at its front, absorbs 6.9 by direct transitions. With only the radiative loss of a perfect absorber with that gap, a film's efficiency would be 10.8%.", "Spin–orbit coupling, which is left out, narrows the least direct gap by 0.25 eV, and may move the onsets by as much. The absorption at 589 nm could then be much stronger."]}, "run_times": {"this_property": ["HSE06 single point with band energies (8 atoms, 54 k-points, bands at 6 k-points): 7.1 min on 32 vCPUs (Intel Xeon).", "r²SCAN+rVV10 single point with independent-particle optics, 2 runs (8 atoms, 72 k-points): 66 s (1 k-point for the optics, 27 empty bands) and 13 min (67 empty bands, k·p interpolation between the k-points) on 4 vCPUs (Intel Xeon).", "Together these used 4.7 vCPU-hours."]}}